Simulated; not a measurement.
{"formula": "Cs2MgNp2S6", "space_group": "C2/m", "property": "altermagnetism and spin splitting", "method": {"name": "r²SCAN+rVV10", "program": "dft", "known_error": "Its classing of a given order agreed with a second analysis for all 137 antiferromagnets in our tests, so it is as sure as the calculated order and structure."}, "notes": ["These values belong to the calculated collinear order, which may well not be the real one, and another order would have others.", "The values leave out spin–orbit coupling.", "The remaining notes are on the crystal's structure and ground state.", "A partly filled 5f shell has several states in r²SCAN, and a calculation can end in one that is up to 0.1 eV per atom above the lowest, with another gap and another ranking of the magnetic orders.", "The moments on neptunium are the spins alone, without the orbital moment, which opposes the spin and is usually as large or larger. The real moments on neptunium, and their order, may be quite different, or they may vanish.", "r²SCAN puts the filled 5f levels of neptunium too high and the empty ones too low, so the real gap may be much wider than r²SCAN's.", "r²SCAN+rVV10 can choose the wrong magnetic order, or give one to a crystal that really has none."], "structure": {"cell": {"a": 6.862, "b": 11.864, "c": 8.456, "beta": 105.34}, "sites": [["Cs", "4g", 0, 0.1647, 0], ["Mg", "2c", 0, 0, 0.5], ["Np", "4h", 0, 0.3336, 0.5], ["S", "4i", 0.272, 0, 0.3253], ["S", "8j", 0.2237, 0.1663, 0.6763]], "relaxed_in": "r²SCAN+rVV10", "starting_structure": "a calculated one from the Alexandria database"}, "values": {"is_altermagnet": false, "largest_spin_moment_within_a_sphere_μB": 2.93}, "ground_state": {"method": "r²SCAN+rVV10", "program": "dft", "energy_above_hull_meV_per_atom": 0, "magnetic_order": "antiferromagnetic"}, "notes_on_the_results": {"notes": ["In the calculated order, spins are opposed in 1/3 of the Np–Np pairs at 3.96 Å. The real crystal's pattern can be another.", "It isn't an altermagnet, since a translation takes one spin's atoms to the other's, which makes the two spins' bands the same at every k-point. None of the orders that were searched is one."]}}